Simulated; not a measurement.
{"formula": "AgIn(BF4)2", "space_group": "P-3", "property": "infrared spectrum", "method": {"name": "r²SCAN, from the harmonic vibrations at Γ and the Born charges", "program": "dft", "known_error": "In our tests of r²SCAN on 200 measured infrared and Raman lines of 41 crystals, half of the frequencies were within 1.6% and nine in ten within 7%, soft ones worst, but no intensity was compared with a measurement."}, "notes": ["By symmetry, the optical modes are 5Ag + 5Eg, seen in Raman spectra alone; and 6Au + 6Eu, seen in infrared spectra alone.", "Only a few kinds of bond are examined in naming a mode's motion, so it may also stretch others.", "The lines are at their harmonic, transverse frequencies, and a negative one is imaginary. Stability away from Γ wasn't calculated. Intensities are areas, averaged over directions and for a mole of the formula as it's written. A relative one has the largest as 100, and is null where symmetry forbids the line. Brackets give the direction of the field that is absorbed. Only the main shares of the kinetic energy are given.", "The remaining notes are on the crystal's structure and ground state.", "r²SCAN puts Cu's and Ag's filled d levels too high, so such a compound's gap is typically 1 to 2 eV too narrow, and can close."], "caution": "Some of these results are doubtful; see the notes after them.", "values": {"infrared_active_lines": 12, "strongest_line_cm-1": 1037, "its_intensity_km_per_mol": 2900, "total_intensity_km_per_mol": 4570, "highest_polar_longitudinal_frequency_cm-1": 1123, "lines": [{"frequency_cm-1": -25, "symmetry": "Eu (⊥ c)", "relative_intensity": 1, "raman_active": false, "kinetic_energy": "F 81%, Ag 16%", "motion": "turns BF₄ groups"}, {"frequency_cm-1": 30, "symmetry": "Au (∥ c)", "relative_intensity": 1, "raman_active": false, "kinetic_energy": "F 74%, Ag 23%", "motion": "turns BF₄ groups"}, {"frequency_cm-1": 34, "symmetry": "Eu (⊥ c)", "relative_intensity": 2, "raman_active": false, "kinetic_energy": "In 69%, Ag 18%"}, {"frequency_cm-1": 41, "symmetry": "Eg", "relative_intensity": null, "raman_active": true, "kinetic_energy": "F 94%"}, {"frequency_cm-1": 68, "symmetry": "Au (∥ c)", "relative_intensity": 1, "raman_active": false, "kinetic_energy": "In 70%, F 19%"}, {"frequency_cm-1": 70, "symmetry": "Ag", "relative_intensity": null, "raman_active": true, "kinetic_energy": "F 93%"}, {"frequency_cm-1": 94, "symmetry": "Eg", "relative_intensity": null, "raman_active": true, "kinetic_energy": "F 94%"}, {"frequency_cm-1": 106, "symmetry": "Eu (⊥ c)", "relative_intensity": 5, "raman_active": false, "kinetic_energy": "F 58%, Ag 38%"}, {"frequency_cm-1": 157, "symmetry": "Ag", "relative_intensity": null, "raman_active": true, "kinetic_energy": "F 93%"}, {"frequency_cm-1": 169, "symmetry": "Au (∥ c)", "relative_intensity": 2, "raman_active": false, "kinetic_energy": "F 56%, Ag 41%"}, {"frequency_cm-1": 347, "symmetry": "Eu (⊥ c)", "relative_intensity": 0, "raman_active": false, "kinetic_energy": "F 100%", "motion": "bends BF₄ groups"}, {"frequency_cm-1": 349, "symmetry": "Eg", "relative_intensity": null, "raman_active": true, "kinetic_energy": "F 100%", "motion": "bends BF₄ groups"}, {"frequency_cm-1": 507, "symmetry": "Au (∥ c)", "relative_intensity": 1, "raman_active": false, "kinetic_energy": "F 92%", "motion": "bends BF₄ groups"}, {"frequency_cm-1": 511, "symmetry": "Ag", "relative_intensity": null, "raman_active": true, "kinetic_energy": "F 94%", "motion": "bends BF₄ groups"}, {"frequency_cm-1": 519, "symmetry": "Eg", "relative_intensity": null, "raman_active": true, "kinetic_energy": "F 92%", "motion": "bends BF₄ groups"}, {"frequency_cm-1": 521, "symmetry": "Eu (⊥ c)", "relative_intensity": 2, "raman_active": false, "kinetic_energy": "F 92%", "motion": "bends BF₄ groups"}, {"frequency_cm-1": 769, "symmetry": "Au (∥ c)", "relative_intensity": 0, "raman_active": false, "kinetic_energy": "F 100%", "motion": "stretches B–F symmetrically"}, {"frequency_cm-1": 769, "symmetry": "Ag", "relative_intensity": null, "raman_active": true, "kinetic_energy": "F 100%", "motion": "stretches B–F symmetrically"}, {"frequency_cm-1": 1008, "symmetry": "Au (∥ c)", "relative_intensity": 41, "raman_active": false, "kinetic_energy": "B 80%, F 20%", "motion": "stretches B–F antisymmetrically"}, {"frequency_cm-1": 1036, "symmetry": "Eg", "relative_intensity": null, "raman_active": true, "kinetic_energy": "B 81%, F 19%", "motion": "stretches B–F antisymmetrically"}, {"frequency_cm-1": 1037, "symmetry": "Eu (⊥ c)", "relative_intensity": 100, "raman_active": false, "kinetic_energy": "B 80%, F 20%", "motion": "stretches B–F antisymmetrically"}, {"frequency_cm-1": 1084, "symmetry": "Ag", "relative_intensity": null, "raman_active": true, "kinetic_energy": "B 80%, F 20%", "motion": "stretches B–F antisymmetrically"}]}, "structure": {"cell": {"a": 5.005, "c": 8.287}, "sites": [["Ag", "1a", 0, 0, 0], ["In", "1b", 0, 0, 0.5], ["B", "2d", "1/3", "2/3", 0.2515], ["F", "2d", "1/3", "2/3", 0.422], ["F", "6g", 0.0707, 0.3995, 0.1975]], "relaxed_in": "r²SCAN", "starting_structure": "a calculated one from the Alexandria database"}, "ground_state": {"method": "r²SCAN", "program": "dft", "energy_above_hull_meV_per_atom": 48, "magnetic_order": "none"}, "notes_on_the_results": {"notes": ["The Born charges, as means over directions and each element's atoms, are 1.40 for Ag, 1.76 for In, 2.37 for B and −0.99 for F. A line's dipole needn't follow from the mean Born charges, since their principal values run from −1.51 to −0.59 for F.", "The lowest vibration at Γ, at 25i cm⁻¹, is too near zero to tell whether the crystal would distort."]}, "run_times": {"this_property": ["r²SCAN DFPT Γ-point phonons, permittivity and Born charges with their ground state (12 atoms, 75 k-points, further k-points of its own for the field's response): 27 s on 16 vCPUs (Intel Xeon)."]}}